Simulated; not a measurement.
{"formula": "Tl2SrO2", "space_group": "R-3m", "property": "spin–orbit splittings at the band edges", "method": {"name": "r²SCAN with spin–orbit coupling", "program": "dft", "known_error": "In our tests on 11 semiconductors with no atom heavier than tellurium, r²SCAN's split-off energies were typically 5% under the measured ones (in Carrier and Wei, arXiv:cond-mat/0403409), while its gaps are usually too narrow, and its spin splittings have had only one test against measurement (Sakano et al., arXiv:1205.3005)."}, "notes": ["The bands, and so the gap, were made self-consistent with spin–orbit coupling, with no atom moved.", "The crystal has an inversion, which with time reversal keeps every level twofold, so no band's spins are split.", "Coordinates of k are in the reciprocal axes of the conventional cell.", "The remaining notes are on the crystal's structure and ground state.", "The gap in r²SCAN+rVV10 is typically 20 to 30% too narrow, by our tests."], "structure": {"cell": {"a": 3.597, "c": 27.438}, "sites": [["Tl", "6c", 0, 0, 0.2261], ["Sr", "3a", 0, 0, 0], ["O", "6c", 0, 0, 0.3851]], "relaxed_in": "r²SCAN+rVV10", "starting_structure": "a calculated one from the Alexandria database"}, "values": {"r²SCAN_gap_without_the_coupling_eV": 2.02, "r²SCAN_gap_with_the_coupling_eV": 1.93, "valence_top_at": "near k = (0.43, 0, 1.06)", "conduction_bottom_at": "Γ", "valence_spin_splitting_meV": 0, "valence_spin_splitting_coefficient_α_eV_Å": 0, "conduction_spin_splitting_meV": 0, "conduction_spin_splitting_coefficient_α_eV_Å": 0}, "ground_state": {"method": "r²SCAN+rVV10", "program": "dft", "energy_above_hull_meV_per_atom": 0, "magnetic_order": "none"}, "notes_on_the_results": {"notes": ["Without the coupling, neither edge is a threefold level that lies clear of the other bands, so no split-off energy is given."]}, "run_times": {"this_property": ["r²SCAN single point, 2 runs (5 atoms): 3 s (100 k-points) and 4 s (432 k-points) on 4 vCPUs (AMD EPYC).", "r²SCAN single point with band energies, 3 runs (5 atoms, 100 k-points): from 3 s (bands at 14 k-points) to 4 s (bands at 88 k-points) on 4 vCPUs (AMD EPYC), summing to 10 s.", "r²SCAN+SOC single point with band energies (5 atoms, 100 k-points, with a search for the band edges over many further k-points): 7 s on 16 vCPUs (AMD EPYC).", "Together these used 3.0 vCPU-minutes."]}}